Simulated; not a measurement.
{"formula": "TlRuOsO6", "space_group": "Ima2", "property": "relaxed structure and formation energy", "method": {"name": "r²SCAN", "program": "our DFT code", "known_error": "On oxides and halides in our tests, it missed measured formation enthalpies by 0.07 eV per atom and volumes by 1% on average. Its competing phases and elements may have used any of our builds. Put on one zero, their energies agreed within 0.13 meV per atom in nine of ten, but about one magnetic run in fifty ended in another state."}, "notes": ["The values with spin–orbit coupling rest on a further run, with no atom moved and the spins started along c. All the others leave it out. In our tests on six compounds, our DFT code and VASP differed by 0.01 eV per atom on average in the coupling's effect on the formation energy.", "The hull is built from a list of measured and predicted phases of these elements, in the same method. Most of those were relaxed by a learned potential and then loosely by DFT, which in a few left the potential's cell as it was.", "In our tests the cohesive energies of 22 transition metals missed by 0.4 eV per atom on average, and a compound carries its elements' errors in proportion.", "Without spin–orbit coupling, which lowers free atoms of Tl, Pb, Bi and Po, the cohesive energy is too high.", "The states at the Fermi level are averaged over about 0.1 eV.", "A label such as O1 counts that element's sites, in the structure's order.", "The formation energy is relative to hcp Tl, hcp Ru, hcp Os and O₂ molecules.", "Our list of phases has no other structure of this formula, so none was compared.", "Without a U, r²SCAN can turn an insulating oxide or halide with moments into a metal.", "The magnetic orders were compared without spin–orbit coupling, which is strong on Ru and Os, and can change which is lowest.", "r²SCAN can give a metal moments that are too large, or that the real one lacks, and can choose the wrong order."], "structure": {"cell": {"a": 7.151, "b": 10.117, "c": 7.117}, "sites": [["Tl", "4b", 0.25, 0.1003, 0], ["Ru", "4b", 0.25, 0.7486, 0.1919], ["Os", "4a", 0, 0, 0.4398], ["O", "4b", 0.25, 0.0688, 0.4246], ["O", "4b", 0.25, 0.6839, 0.4394], ["O", "8c", 0.0553, 0.6208, 0.7421], ["O", "8c", 0.0642, 0.6206, 0.1227]], "relaxed_in": "r²SCAN", "before_relaxation": {"source": "a calculated one from the Alexandria database", "space_group": "Imma", "cell": {"a": 7.156, "b": 7.259, "c": 10.247}, "sites": [["Tl", "4e", 0, 0.25, 0.601], ["Ru", "4c", 0.25, 0.25, 0.25], ["Os", "4a", 0, 0, 0], ["O", "4e", 0, 0.25, 0.3161], ["O", "4e", 0, 0.25, 0.9325], ["O", "16j", 0.1897, 0.0585, 0.1211]]}}, "values": {"formation_energy_eV_per_atom": -1.058, "energy_above_hull_meV_per_atom": 43, "cohesive_energy_eV_per_atom": 4.78, "band_gap_eV": 0.0, "states_at_fermi_level_per_eV_per_atom": 0.27, "unenhanced_sommerfeld_coefficient_mJ_per_K2_per_mol_of_atoms": 0.63, "density_g_per_cm3": 7.63, "volume_Å3_per_atom": 14.3, "magnetic_order": "antiferromagnetic", "kind_of_order_is_decided_in_this_method": true, "net_moment_μB_per_formula_unit": 0.0, "formation_energy_with_spin_orbit_eV_per_atom": -1.041, "band_gap_with_spin_orbit_eV": 0.0, "states_at_fermi_level_with_spin_orbit_per_eV_per_atom": 0.25, "dimensions_of_bonding": 3, "is_polar": true, "nearest_neighbours_Å": {"Os–O": 1.84, "Ru–O": 1.88, "Tl–O": 2.79}, "neighbours": {"Tl": "6 O at 2.79 to 3.15 Å [1 more O at 3.39 Å]", "Ru": "6 O (1 at 1.88, 3 at 1.92 and 2 at 1.95 Å) [RuO₆ octahedron, angles 86 to 94°]", "Os": "6 O (2 at 1.84, 2 at 1.90 and 2 at 1.92 Å) [OsO₆ octahedron, angles 85 to 93°]", "O1": "2 Os at 1.92 Å (137° apart) and 1 Tl at 3.04 Å", "O2": "2 Ru at 1.88 and 1.92 Å (139° apart) and 1 Tl at 2.91 Å", "O3": "1 Os at 1.90 Å, 1 Ru at 1.95 Å (Os–O–Ru 136°) and 2 Tl at 2.79 and 3.15 Å", "O4": "1 Os at 1.84 Å and 1 Ru at 1.92 Å (Os–O–Ru 143°)"}, "shortest_distances_of_other_pairs_Å": {"Ru–Ru": 3.56, "Ru–Os": 3.57, "Os–Os": 3.58, "Tl–Os": 3.74, "Tl–Ru": 3.81}, "lowest_mixture_of_other_formulas": [{"formula": "TlOs2O6", "space_group": "R-3m", "share_of_atoms": 0.407, "formation_energy_eV_per_atom": -1.128, "structure_is_by_analogy": true}, {"formula": "Tl8Ru8O27", "space_group": "P-4m2", "share_of_atoms": 0.354, "formation_energy_eV_per_atom": -1.058, "structure_is_by_analogy": true}, {"formula": "RuO2", "space_group": "P4_2/mnm", "share_of_atoms": 0.136, "formation_energy_eV_per_atom": -1.193, "structure_is_from": "the Materials Project"}, {"formula": "OsO4", "space_group": "C2/c", "share_of_atoms": 0.103, "formation_energy_eV_per_atom": -1.023, "structure_is_from": "the Materials Project"}], "energy_above_that_mixture_meV_per_atom": 43}, "notes_on_the_results": {"notes": ["DFT reaches this structure both by itself and after a learned potential has taken the relaxation's first steps. No distortion of lower symmetry was looked for, except any that an order of spins or orbitals brings, so the crystal may be unstable against one.", "The crystal's relaxation began in space group Imma with 18 atoms in the primitive cell, and didn't keep that symmetry.", "Through its 6 O, Tl shares faces with 1 Ru and 2 Os, edges with 2 Tl, and corners with 3 Ru. Through its 6 O, Ru shares a face with 1 Tl, and corners with 3 Tl, 2 Ru (Ru–O–Ru 139°) and 4 Os. Through its 6 O, Os shares faces with 2 Tl, and corners with 4 Ru and 2 Os (Os–O–Os 137°).", "Against the structure on which the magnetic orders were first compared, the lowest one's relaxation shifts atoms by up to 0.42 Å."]}, "run_times": {"relaxation_and_ground_state": ["The learned potential PET-MAD, first guess at the structure, which DFT may not use (18 atoms): 20 s on 4 vCPUs (Intel Xeon).", "Our DFT code, r²SCAN single point, 2 runs (18 atoms, 48 k-points, spin-polarised): 4.5 to 5.1 min each on 4 vCPUs (Intel Xeon).", "Our DFT code, r²SCAN relaxation, 10 runs (spin-polarised): from 15 s (18 atoms, 72 k-points, 7 steps) to 4.3 min (36 atoms, 72 k-points, 11 steps) on 16 vCPUs, summing to 16 min.", "Our DFT code, r²SCAN single point (18 atoms, 5×5×5 k-mesh, light settings): 16 s on 4 vCPUs (Intel Xeon).", "Our DFT code, r²SCAN single point, 15 runs (spin-polarised, light settings): from 13 s (18 atoms, 128 k-points) to 1.7 min (36 atoms, 64 k-points) on 16 vCPUs, summing to 8.7 min.", "Our DFT code, r²SCAN single point with band energies (36 atoms, 192 k-points, bands at 107 k-points, spin-polarised): 2.8 min on 16 vCPUs (Intel Xeon).", "Our DFT code, r²SCAN single point with density of states (36 atoms, 32 k-points, 256-point k-mesh for the density of states, spin-polarised): 2.0 min on 16 vCPUs (AMD EPYC).", "Our DFT code, r²SCAN+SOC single point with density of states (36 atoms, 32 k-points, 256-point k-mesh for the density of states): 75 s on 16 vCPUs (AMD EPYC).", "Together these used 8.9 vCPU-hours."]}}